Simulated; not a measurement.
{"formula": "MgPd7Sb2", "space_group": "I4/mmm", "property": "relaxed structure and formation energy", "method": {"name": "r²SCAN", "program": "dft", "known_error": "On compounds other than oxides and halides in our tests, it missed measured formation enthalpies by 0.06 eV per atom and volumes by 1.6% on average. Its competing phases and elements may have used any of our builds. Put on one zero, their energies agreed within 0.13 meV per atom in nine of ten, but about one magnetic run in fifty ended in another state."}, "notes": ["A learned potential took the relaxation's first steps, and DFT finished it. No distortion of lower symmetry was looked for, except any that an order of spins or orbitals brings, so the crystal may be unstable against one.", "The values with spin–orbit coupling rest on a further run, with no atom moved. All the others leave it out.", "The hull is built from a list of measured and predicted phases of these elements, in the same method. Most of those were relaxed by a learned potential and then loosely by DFT, which in a few left the potential's cell as it was.", "In our tests the cohesive energies of 22 transition metals missed by 0.4 eV per atom on average, and a compound carries its elements' errors in proportion.", "The states at the Fermi level are averaged over about 0.1 eV.", "A label such as Pd1 counts that element's sites, in the structure's order.", "The formation energy is relative to hcp Mg, fcc Pd (ferromagnetic in r²SCAN, unlike the real metal; the moments lower that metal by about 10 meV per Pd atom) and rhombohedral Sb.", "Our list of phases has no other structure of this formula, so none was compared."], "values": {"formation_energy_eV_per_atom": -0.462, "energy_above_hull_meV_per_atom": 51, "cohesive_energy_eV_per_atom": 4.01, "band_gap_eV": 0.0, "states_at_fermi_level_per_eV_per_atom": 0.29, "unenhanced_sommerfeld_coefficient_mJ_per_K2_per_mol_of_atoms": 0.68, "density_g_per_cm3": 9.56, "volume_Å3_per_atom": 17.6, "magnetic_order": "none", "formation_energy_with_spin_orbit_eV_per_atom": -0.455, "band_gap_with_spin_orbit_eV": 0.0, "states_at_fermi_level_with_spin_orbit_per_eV_per_atom": 0.29, "dimensions_of_bonding": 3, "is_polar": false, "nearest_neighbours_Å": {"Pd–Sb": 2.63, "Mg–Pd": 2.79, "Pd–Pd": 2.79}, "neighbours": {"Mg": "12 Pd (8 at 2.79 and 4 at 2.84 Å) [cuboctahedron]", "Pd1": "8 Pd at 2.79 Å and 4 Mg at 2.84 Å [cuboctahedron]", "Pd2": "4 Sb at 2.70 Å and 4 Pd at 2.84 Å", "Pd3": "2 Sb at 2.63 Å, 2 Mg at 2.79 Å and 6 Pd (2 at 2.79 and 4 at 2.84 Å)", "Sb": "8 Pd (4 at 2.63 and 4 at 2.70 Å) [distorted cube]"}, "lowest_mixture_of_other_formulas": [{"formula": "Pd20Sb7", "space_group": "R-3", "share_of_atoms": 0.54, "formation_energy_eV_per_atom": -0.439, "structure_is_from": "the Materials Project"}, {"formula": "Mg2Pd5Sb", "space_group": "Pbam", "share_of_atoms": 0.32, "formation_energy_eV_per_atom": -0.639, "structure_is_from": "Alexandria"}, {"formula": "MgPd5Sb", "space_group": "P4/mmm", "share_of_atoms": 0.14, "formation_energy_eV_per_atom": -0.508, "structure_is_by_analogy": true}], "energy_above_that_mixture_meV_per_atom": 51}, "structure": {"cell": {"a": 4.022, "c": 21.753}, "sites": [["Mg", "2a", 0, 0, 0], ["Pd", "2b", 0, 0, 0.5], ["Pd", "4d", 0, 0.5, 0.25], ["Pd", "8g", 0, 0.5, 0.089], ["Sb", "4e", 0, 0, 0.3328]], "relaxed_in": "r²SCAN", "before_relaxation": {"source": "a calculated one from the Alexandria database", "space_group": "I4/mmm", "cell": {"a": 4.062, "c": 21.869}, "sites": [["Mg", "2a", 0, 0, 0], ["Pd", "2b", 0, 0, 0.5], ["Pd", "4d", 0, 0.5, 0.25], ["Pd", "8g", 0, 0.5, 0.0895], ["Sb", "4e", 0, 0, 0.3324]]}}, "notes_on_the_results": {"notes": ["No lower state came from starting with parallel spins.", "Its electrons could fill whole bands, but these overlap the next by at least 1.60 eV."]}, "run_times": {"relaxation_and_ground_state": ["The learned potential PET-MAD, first guess at the structure, which DFT may not use (10 atoms): 11 s on 4 vCPUs (Intel Xeon).", "r²SCAN single point, 5 runs (10 atoms): from 10 s (243 k-points, light settings) to 19 s (576 k-points) on 4 vCPUs (AMD EPYC), summing to 68 s.", "r²SCAN relaxation (10 atoms, 243 k-points, 5 steps): 10 s on 16 vCPUs (AMD EPYC).", "r²SCAN single point with band energies (10 atoms, 256 k-points, bands at 119 k-points): 8 s on 16 vCPUs (AMD EPYC).", "r²SCAN single point with density of states (10 atoms, 147 k-points, 1,176-point k-mesh for the density of states): 20 s on 4 vCPUs (AMD EPYC).", "r²SCAN+SOC single point with density of states (10 atoms, 147 k-points, 1,176-point k-mesh for the density of states): 35 s on 16 vCPUs (AMD EPYC).", "Together these used 21 vCPU-minutes."]}}